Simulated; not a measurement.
{"formula": "Pb2ZrTiO6", "space_group": "Cm", "property": "surface energy and band edges", "of": {"face": "(0 1 0)", "terminations": ["half a plane of O, with Pb2ZrTiO2 at 1.41 Å beneath it as cut", "half a plane of O, with Pb2ZrTiO2 at 1.41 Å beneath it as cut"]}, "method": {"name": "r²SCAN on a slab, with HSE06 for the band edges that are marked so", "program": "dft", "known_error": "In our tests on ten faces, ionisation energies were on average 0.4 eV off in HSE06 and 0.8 in r²SCAN, and up to 1.1 and 1.7 too low (MgO), and seven faces' affinities 0.3 and 0.4 eV off on average, and up to 0.9 and 1.2; the surface energy is untested."}, "notes": ["Those differ slightly, which adds to the error of any difference between the runs, and can by itself fail a check.", "The band edges are the crystal's own, and leave out the face's states in the gap, which either side may hold.", "The cut leaves half of one plane on each side, and a face that ends in a whole plane can have very different values.", "The cut breaks 8.4 Pb–O (2.47 to 2.69 Å), 4.2 Ti–O (2.37 Å) and 4.2 Zr–O (2.01 Å) bonds per nm², besides 8.4 Pb–O (2.97 Å) contacts, for the two new faces together.", "The slab's two sides end in the same planes, but their atoms may lie differently, so its energy and stress are their means, and any pair of numbers has one for each.", "The slab is bare and stoichiometric. A learned potential (PET-OMat) chose its cut and starting positions, from which r²SCAN relaxed it, with its middle held. A reconstruction may have been missed.", "The remaining notes are on the crystal's structure and ground state.", "In a wide-gap oxide of Ti, V, Nb, Ta, Mo or W, the gap in r²SCAN is typically 0 to 15% below the measured edge of absorption, by our tests.", "With spin–orbit coupling a gap in r²SCAN is usually too narrow, so it needn't be nearer the real one than the gap without."], "caution": "Some of these results are doubtful; see the notes after them.", "structure": {"cell": {"a": 5.962, "b": 5.804, "c": 7.983, "beta": 90.44}, "sites": [["Pb", "2a", 0, 0, 0], ["Pb", "2a", 0.001, 0, 0.5207], ["Zr", "2a", 0.4454, 0, 0.2727], ["Ti", "2a", 0.4693, 0, 0.7731], ["O", "2a", 0.3984, 0, 0.0136], ["O", "2a", 0.4001, 0, 0.5399], ["O", "4b", 0.1559, 0.2506, 0.7797], ["O", "4b", 0.1641, 0.2363, 0.2844]], "relaxed_in": "r²SCAN", "starting_structure": "a calculated one from the Materials Project", "slab": {"atoms": 60, "thickness_A": 17.4, "surface_cell": {"a": 5.96, "b": 7.98, "gamma": 89.6}}}, "values": {"mean_surface_energy_J_per_m2": 1.13, "ionisation_energy_eV": [6.36, 6.36], "electron_affinity_eV": [3.15, 3.15], "ionisation_energy_hse06_eV": [6.75, 6.75], "electron_affinity_hse06_eV": [2.86, 2.86], "filled_surface_states_above_valence_top_eV": 0.24, "mean_tensile_surface_stress_averaged_over_directions_N_per_m": 1.5, "outer_atoms_move_out_from_slab_middle_A": [{"O": {"least": -0.46, "greatest": -0.3}}, {"O": {"least": -0.46, "greatest": -0.3}}]}, "ground_state": {"method": "r²SCAN", "program": "dft", "energy_above_hull_meV_per_atom": 29, "magnetic_order": "none"}, "notes_on_the_results": {"notes": ["The surface stress isn't converged with thickness: a thinner slab gives 1.2 N/m.", "The values leave out spin–orbit coupling, which takes the crystal's gap from 3.21 to 3.00 eV, and can move both band edges.", "Another cut of this face gives 1.11 J/m², as the mean of its two sides.", "The remaining notes are on the crystal's structure and ground state.", "The crystal's relaxation began in space group P1 with 10 atoms in the primitive cell, and ended within 0.03 Å of the higher symmetry of space group Cm.", "Another structure of this formula, one from the Materials Project in space group P4mm, lies 8 meV per atom below the crystal."]}, "run_times": {"this_property": ["The learned potential PET-OMat, first guess at the structure, which DFT may not use (10 atoms): 11 s on 4 vCPUs (AMD EPYC).", "The learned potential PET-OMat, screening and relaxations of candidate slabs, 6 runs (at most 128 atoms): from 50 s (1 face) to 5.4 min (12 faces) on 16 vCPUs, summing to 13 min.", "r²SCAN single point, 2 runs (30 atoms, cell with vacuum): 38 s (25 k-points) and 2.8 min (169 k-points) on 16 vCPUs (AMD EPYC).", "r²SCAN single point, 5 runs: from 16 s (10 atoms, 108 k-points) to 31 s (20 atoms, 54 k-points) on 4 vCPUs (AMD EPYC), summing to 1.8 min.", "r²SCAN single point, 29 runs: from 9 s (20 atoms, 63 k-points) to 8.4 min (100 atoms, 49 k-points, cell with vacuum) on 16 vCPUs, summing to 48 min.", "r²SCAN relaxation in a fixed cell, 4 runs (9 k-points, cell with vacuum): from 31 s (40 atoms, 8 steps) to 82 s (60 atoms, 9 steps) on 16 vCPUs (AMD EPYC), summing to 3.6 min.", "r²SCAN single point with band energies, 2 runs (60 atoms, 12 k-points, bands at 29 k-points, cell with vacuum): 87 to 88 s each on 16 vCPUs (AMD EPYC).", "r²SCAN single point with band energies, 2 runs (10 atoms, bands at 1 k-point): 12 s (50 k-points) and 13 s (60 k-points) on 4 vCPUs (AMD EPYC).", "HSE06 single point with band energies (10 atoms, 50 k-points, bands at 4 k-points): 19 s on 16 vCPUs (AMD EPYC).", "HSE06 single point, 2 runs (40 atoms, 6 k-points, cell with vacuum): 17 to 19 min each on 16 vCPUs (AMD EPYC).", "Together these used 29 vCPU-hours.", "These runs were for 11 cuts of its faces together."]}}